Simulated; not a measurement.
{"formula": "YbVO4", "space_group": "I4_1/amd", "property": "a calculation that gave no result", "of": "the optical frequencies, with the atoms that move in each", "method": {"name": "lattice dynamics at Γ, starting from the crystal as relaxed in r²SCAN+rVV10", "program": "our DFT code", "in_general": "The harmonic frequencies at the zone centre of the primitive cell are calculated in the ground state's own method and magnetic order, for a metal or an insulator. They leave out the longitudinal shift, anharmonicity and the rest of the zone, so they can't show that a crystal is stable. Against 15 or more crystals' measurements, r²SCAN's and HSE06's highest frequency was typically 2 or 3% off, more if soft. Our DFT code gives the force constants, or VASP the forces on displaced atoms, from which our own scripts take them. The scripts impose the crystal's symmetry and the acoustic sum rule, and find the modes."}, "notes": ["Its times may leave out other runs that it had begun."], "structure": {"origin_choice": 2, "cell": {"a": 7.01, "c": 6.222}, "sites": [["Yb", "4a", 0, 0.75, 0.125], ["V", "4b", 0, 0.25, 0.375], ["O", "16h", 0, 0.063, 0.2]], "relaxed_in": "r²SCAN+rVV10", "starting_structure": "a calculated one from the Materials Project"}, "notes_on_the_results": {"notes": ["The electrons, or their response, did not reach self-consistency."]}, "run_times": {"this_calculation": ["Our DFT code, r²SCAN+rVV10 finite-difference Γ-point phonons with their ground state, with its SCF unconverged, 2 runs (24 atoms, 96 k-points, spin-polarised): 2.4 to 56 min each on 16 vCPUs."]}}